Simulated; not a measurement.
{"formula": "La5In3Br", "space_group": "P6_3/mcm", "property": "plasma frequency and Fermi velocity", "method": {"name": "r²SCAN", "program": "The DFT code and BoltzTraP2 26.3.1", "known_error": "In our tests on 28 metals, its plasma frequencies missed the measured ones by 13% in the median and were mostly too high, most of all in the magnets Fe and FeSn, at 1.7 and 2.6 times the measured."}, "notes": ["BoltzTraP2 interpolated the bands from 3780 irreducible k-points. The sums over the Fermi surface are at 300 K, without spin–orbit coupling. The plasma frequency is Drude's, unscreened. All electrons are taken to have one mean free path λ, which isn't calculated. Correlations that make electrons heavier are left out.", "These are the figures of the magnetic order that is given, and can change much with that order."], "caution": "The crystal's structure or ground state is in some doubt; see the notes after the results.", "structure": {"cell": {"a": 9.797, "c": 7.008}, "sites": [["La", "4d", "1/3", "2/3", 0], ["La", "6g", 0.2671, 0, 0.25], ["In", "6g", 0.6106, 0, 0.25], ["Br", "2b", 0, 0, 0]], "relaxed_in": "r²SCAN", "starting_structure": "a measured one from the Crystallography Open Database"}, "values": {"plasma_frequency_eV": 1.59, "rms_fermi_velocity_1e5_m_per_s": 2.21, "resistivity_times_mean_free_path_1e-16_ohm_m2": 47.2, "lowest_plasma_frequency_eV": 1.31, "highest_plasma_frequency_eV": 2.05, "resistivity_times_mean_free_path_along_best_axis_1e-16_ohm_m2": 29.8, "resistivity_times_mean_free_path_along_worst_axis_1e-16_ohm_m2": 66.7}, "ground_state": {"method": "r²SCAN", "program": "dft", "energy_above_hull_meV_per_atom": 0, "magnetic_order": "antiferromagnetic"}, "notes_on_the_results": {"notes": ["The plasma frequency is 1.31 eV in the ab plane and 2.05 along c, with a root mean square of 1.59. On their own k-mesh, these sums have 0.65 states per eV and atom at the Fermi level.", "The resistivity times λ is 66.7 × 10⁻¹⁶ Ω m² in the ab plane and 29.8 along c, with a harmonic mean of 47.2.", "The remaining notes are on the crystal's structure and ground state.", "DFT often gives a metal weak moments that the real one lacks, so this one's may not be real."]}, "run_times": {"this_property": ["r²SCAN single point with band energies, 18 runs (18 atoms, 175 k-points, spin-polarised): from 1.9 min (bands at 20 k-points) to 12 min (bands at 756 k-points) on 16 vCPUs (AMD EPYC), summing to 2.3 h.", "BoltzTraP2, band interpolation and Boltzmann transport, 6 runs (18 atoms): from 4 s (24 bands, 20 irreducible k-points) to 32 s (26 bands, 1,425 irreducible k-points) on 4 vCPUs (Intel Xeon), summing to 61 s.", "BoltzTraP2, band interpolation and Boltzmann transport (18 atoms, 26 bands, 3,780 irreducible k-points): 2.2 min on 32 vCPUs (Intel Xeon).", "Together these used 37 vCPU-hours."]}}